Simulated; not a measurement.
{"formula": "La7IrI12", "space_group": "R-3", "property": "orbital make-up of the electronic states", "method": {"name": "r²SCAN+rVV10, with Löwdin's projections of the states", "program": "our DFT code", "known_error": "In our tests on 61 crystals, our DFT code and VASP agreed within 0.05 eV on a centre and 1 point on a share nine times in ten, but another choice of orbitals often changes a share by 10 to 60% of itself, and typically moves a centre by 0.1 eV, or by 0.3 for an early metal's d and 0.7 for a metal's p."}, "notes": ["Our DFT code projects the states on free atoms' orbitals, made orthogonal by Löwdin's method, and our own script averages over energy, so counts and shares are approximate.", "A shell's centre is the mean energy of the middle 80% of its filled states, over all its element's atoms, and its marks are the means around their 10% and 90% points. Its count includes its share of the bonds, so a formally empty shell has one too.", "Energies are from the valence-band top, and states are counted down to −12 eV, or −17 for La 5d and I 5p. A shell may have gaps between its marks, so its centre is a mean and needn't be a level. Weight in a distant band can pull a mark far out, and the centre too.", "The shares of the highest filled and the lowest empty state are means over any states that are degenerate with them. Those within 0.3 eV can differ, since a flatter band nearby can outweigh that state.", "The rest of the states lies in shells that aren't named, such as most elements' outer s, or in no orbital, as between the atoms. Most metals' empty p shells aren't projected on, so their neighbours' counts and shares take in part of that weight.", "The d shell of La is wide enough to take in part of the neighbours' states, so its weight in the filled states can be too high.", "The f shell of La is empty in the free atom, so its count is mixed in from other states, and its weight in the filled states depends much on the projection.", "r²SCAN puts the empty f levels of La too low, so their share of the lowest empty states can be too high.", "These states are calculated without spin–orbit coupling, which would split I 5p and Ir 5d.", "The remaining notes are on the crystal's structure and ground state.", "r²SCAN+rVV10 can choose the wrong magnetic order, or give one to a crystal that really has none."], "caution": "The crystal's structure or ground state is in some doubt; see the notes after the results.", "structure": {"cell": {"a": 16.152, "c": 10.912}, "sites": [["La", "3a", 0, 0, 0], ["La", "18f", 0.0447, 0.1609, 0.3471], ["Ir", "3b", 0, 0, 0.5], ["I", "18f", 0.02, 0.5883, 0.164], ["I", "18f", 0.053, 0.1905, 0.8443]], "relaxed_in": "r²SCAN+rVV10", "starting_structure": "a calculated one from the Alexandria database"}, "values": {"filled_shells": {"La 5d": {"electrons_per_atom": 2.0, "centre_eV": null, "lower_mark_eV": null, "upper_mark_eV": -0.2}, "La 4f": {"electrons_per_atom": 0.2, "centre_eV": -2.82, "lower_mark_eV": -4.4, "upper_mark_eV": -0.2}, "Ir 5d": {"electrons_per_atom": 7.7, "centre_eV": -3.03, "lower_mark_eV": -3.4, "upper_mark_eV": -2.7}, "I 5p": {"electrons_per_atom": 5.3, "centre_eV": -4.25, "lower_mark_eV": -5.1, "upper_mark_eV": -3.4}}, "shares_within_0.3_eV_of_the_valence_band_top_percent": {"La 5d": 72, "I 5p": 7, "La 4f": 6, "Ir 5d": 1, "the rest": 14}, "shares_within_0.3_eV_of_the_conduction_band_bottom_percent": {"La 5d": 68, "La 4f": 17, "I 5p": 7, "Ir 5d": 2, "the rest": 6}, "shares_of_the_highest_filled_state_percent": {"La 5d": 75, "I 5p": 5, "La 4f": 5, "the rest": 15}, "shares_of_the_lowest_empty_state_percent": {"La 5d": 72, "I 5p": 7, "La 4f": 7, "the rest": 13}}, "ground_state": {"method": "r²SCAN+rVV10", "program": "our DFT code", "energy_above_hull_meV_per_atom": 16, "magnetic_order": "antiferromagnetic"}, "notes_on_the_results": {"notes": ["Part of La 5d lies far down, among the s bands, which pull its lower mark down to −8.3 eV, and can pull its centre too, which comes out at −3.16 eV, so neither is given as a value.", "The remaining notes are on the crystal's structure and ground state.", "In its magnetic order, a distortion strains the crystal by up to 0.9% and shifts atoms by up to 0.08 Å, which is averaged out in the structure that is given.", "The ground state's band edges weren't searched for again with spin–orbit coupling, so its gap with that may be too wide.", "In r²SCAN+rVV10, a gap as narrow as this crystal's is often half the real one, or less."]}, "run_times": {"this_property": ["Our DFT code, r²SCAN+rVV10 single point with density of states, with its SCF unconverged (40 atoms, 36 k-points, 144-point k-mesh for the density of states, spin-polarised): 53 min on 16 vCPUs (Intel Xeon).", "Our DFT code, r²SCAN+rVV10 single point with density of states, 2 runs (40 atoms, 144-point k-mesh for the density of states, spin-polarised): 51 min (60 k-points) and 75 min (36 k-points) on 32 vCPUs (Intel Xeon).", "Together these used 81 vCPU-hours."]}}